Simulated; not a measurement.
{"material": "amorphous W₆₄Ta₃₆", "nominal_atomic_percent": {"Ta": 36.0, "W": 64.0}, "how_its_cells_were_made": "The learned potential PET-MAD-S 1.6 cooled 6 melts of about 100 atoms (starting temperature 3300 to 3500 K) at 26 to 250 K/ps, with its pressure corrected to DFT's, to 45% of their starting temperature, and then to 300 K in a few ps. VASP, in r²SCAN at one k-point, without spin, then relaxed each glass's atoms and volume at 0 K. So fast a quench leaves more disorder than a real glass has, and the composition may really crystallise or unmix.", "cell": "Number 1 of 6. One cell's values scatter about the glass's.", "atoms_in_the_cell": {"Ta": 36, "W": 64}, "structure": {"method": "A learned potential's quench, relaxed in r²SCAN by VASP.", "cubic_cell_side_angstrom": 11.972, "positions_angstrom": {"Ta": [[7.93, 1.04, 3.03], [10.55, 11.27, 1.8], [7.46, 2.89, 7.03], [8.81, 9.44, 3.33], [8.68, 6.87, 10.3], [0.11, 10.49, 11.45], [1.42, 3.3, 11.04], [4.24, 2.07, 10.63], [8.54, 1.91, 0.55], [11.18, 1.38, 11.49], [8.78, 4.21, 2.55], [10.13, 6.71, 3.5], [6.12, 10.89, 3.31], [6.19, 5.63, 1.74], [6.57, 9.05, 5.35], [9.35, 2.46, 9.56], [9.54, 9.12, 11.62], [3.01, 11.31, 11.72], [4.01, 9.19, 3.93], [0.67, 11.73, 4.0], [5.81, 11.5, 10.47], [8.0, 4.92, 8.67], [1.64, 9.81, 2.2], [10.65, 6.18, 0.63], [11.95, 6.09, 5.74], [7.48, 10.56, 0.94], [11.4, 10.49, 6.52], [0.7, 8.05, 7.35], [4.17, 4.09, 3.02], [10.79, 11.68, 9.11], [4.27, 7.03, 11.65], [5.28, 1.26, 7.57], [2.77, 2.72, 8.33], [0.77, 6.75, 2.69], [4.02, 8.5, 7.01], [7.71, 7.64, 7.49]], "W": [[3.36, 2.0, 1.38], [1.45, 5.95, 11.68], [11.71, 1.73, 5.49], [11.65, 9.05, 4.18], [6.84, 2.36, 10.19], [6.14, 3.03, 1.33], [3.46, 11.57, 8.51], [5.31, 3.94, 8.42], [11.77, 7.55, 10.3], [2.04, 8.58, 11.78], [4.69, 11.18, 5.73], [5.09, 1.56, 3.96], [5.54, 0.51, 1.06], [4.3, 3.63, 5.8], [3.4, 6.92, 2.23], [9.7, 8.22, 5.81], [7.71, 9.6, 9.69], [1.89, 2.4, 3.77], [3.76, 4.48, 0.45], [6.05, 10.32, 7.83], [2.56, 7.49, 9.37], [0.92, 5.28, 8.62], [10.47, 3.87, 7.16], [8.72, 10.37, 7.05], [1.28, 3.62, 6.37], [7.51, 6.69, 4.17], [3.41, 4.97, 9.88], [1.43, 10.0, 9.03], [7.77, 0.36, 8.6], [6.56, 8.29, 11.6], [4.57, 9.72, 1.03], [8.9, 5.29, 5.75], [8.94, 11.77, 11.05], [7.3, 0.25, 5.69], [1.02, 0.73, 1.37], [9.13, 2.62, 4.88], [1.45, 4.14, 1.84], [11.41, 4.15, 4.06], [1.04, 0.45, 7.38], [8.36, 7.28, 1.45], [10.29, 8.98, 8.75], [9.79, 1.09, 7.06], [3.15, 5.73, 7.14], [6.12, 8.24, 2.5], [2.96, 1.14, 5.76], [8.45, 4.5, 11.67], [4.75, 6.45, 4.47], [11.95, 2.45, 8.72], [4.27, 9.35, 9.97], [3.36, 11.78, 3.03], [5.98, 4.88, 10.92], [2.14, 10.31, 5.84], [5.51, 6.87, 8.98], [10.88, 1.89, 2.75], [6.11, 5.64, 6.5], [11.24, 8.57, 1.5], [9.84, 11.7, 4.59], [10.82, 4.76, 10.1], [1.48, 0.75, 10.13], [10.96, 3.64, 0.74], [2.2, 5.13, 4.37], [6.7, 3.82, 4.24], [2.12, 7.74, 4.93], [10.32, 6.45, 8.0]]}}, "density": {"method": "The volume that VASP's r²SCAN gave after the learned potential's quench.", "known_error": "Against 31 measured amorphous metals it was 3% high on average, and its root-mean-square error in a change was 9%.", "g_per_cm3": 17.7}, "resistivity": {"method": "Calculated by the Kubo–Greenwood formula, in r²SCAN without spin, by our plane-wave PAW DFT code, at 500 eV on a shifted 3×3×3 mesh. The formula's delta function is broadened to a half-width of 0.1 eV at 1/e of its height. The conductivity is averaged over the axes. The structure is VASP's relaxed one, with no thermal motion, so the temperature enters only by the Fermi function. Spin–orbit coupling, localisation beyond the cell, and a real sample's impurities, voids and surfaces are left out.", "known_error": "It narrowly missed our bar on 93 measured amorphous metals with under 40% of Mn, Fe and Co. It was about 10% low on average, and the root-mean-square error of the logarithm was 26% (32% among films), against 53% for one constant. By a split made afterwards, the 71 that are based on transition metals give 21% against 28%, with 83% of clearly different pairs in the right order, where our bar is 85%. All ten that measure over 300 µΩ cm came out at 0.4 to 0.7 of that. Only one of the 93 held nitrogen, and none was a boride or phosphide of an early transition metal.", "cautions": ["Some of these results are doubtful; see the notes after them."], "at_300_k_microohm_cm": 144.0, "at_other_broadenings_microohm_cm": {"0.05 eV": 152.0, "0.2 eV": 138.0, "0.4 eV": 131.0}, "notes_on_the_results": {"cautions": ["In this cell, Bragg reflections are stronger than in most of our glasses, and such partial order can lower the resistivity.", "In this cell, the program found no broadening at which the conductivity is level at 300 K.", "Among the checked alloys that were calculated at 100 to 200 µΩ cm, one constant did as well as this method (22%), so a small difference from another such alloy may not be real."]}}, "density_of_states": {"method": "Our sums over the same levels, in r²SCAN without spin, by our plane-wave PAW DFT code, each broadened by exp(−x²/s²) with s = 0.15 eV, and counting both spins.", "known_error": "It wasn't checked against measurements. A measured Sommerfeld coefficient is larger than the bare one, by the electrons' coupling to vibrations and spins.", "at_the_fermi_level_per_ev_and_atom": 0.7}, "run_times": ["r²SCAN ground state and Kubo–Greenwood sums in our DFT code (100 atoms): 350 s on 16 vCPUs (AMD EPYC)."]}